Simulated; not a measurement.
{"formula": "MgSnN2", "space_group": "Pna2_1", "property": "Pockels effect", "method": {"name": "r²SCAN perturbation theory for χ⁽²⁾, the Raman tensors, the Born charges and the vibrations at Γ, in a clamped cell at 0 K and at low optical frequency", "program": "The DFT code, with our own scripts for combining those by Veithen, Gonze and Ghosez's formula", "known_error": "In our tests on ten bulk crystals with gaps over 1.5 eV in r²SCAN, a main entry was typically 16% from the measured one and 0.6 to 1.3 times it, but three or four times off against films of AlN and GaN, and other entries were rougher."}, "notes": ["r is in Voigt's notation, with x, y and z along a, b and c. Symmetry gives the entries that aren't listed, and all change sign in the inverted crystal.", "Each largest value is over all polarisations of the light and directions of the field. The field's sense, which isn't given, is the one that makes r positive, and its parts' signs follow that.", "A field E changes the refractive index n by −n³rE/2.", "The values leave out spin–orbit coupling.", "The remaining notes are on the crystal's structure and ground state.", "The gap in r²SCAN is typically 20 to 30% too narrow, by our tests."], "caution": "Some of these results are doubtful; see the notes after them.", "values": {"largest_r_pm_per_V": 2.06, "largest_n3r_pm_per_V": 27.7, "largest_n3r_over_the_permittivity_along_the_field_pm_per_V": 2.66, "of_the_largest_r": {"light_polarised": "along c", "field": "along c", "electrons_part_pm_per_V": 0.22, "ions_part_pm_per_V": 1.84, "clamped_permittivity_along_the_field": 10.4, "vibrations_that_give_most": [{"frequency_cm-1": 533, "part_pm_per_V": 0.92, "kinetic_energy": "87% on N"}, {"frequency_cm-1": 464, "part_pm_per_V": 0.81, "kinetic_energy": "72% on N and 26% on Mg"}, {"frequency_cm-1": 628, "part_pm_per_V": 0.23, "kinetic_energy": "95% on N"}]}, "r_pm_per_V": {"r33": 2.06, "r23": -0.76, "r42": -0.5, "r13": -0.42, "r51": -0.26}, "electrons_parts_pm_per_V": {"r33": 0.22, "r23": 0.1, "r42": 0.09, "r13": 0.37, "r51": 0.36}, "ions_parts_pm_per_V": {"r33": 1.84, "r23": -0.86, "r42": -0.59, "r13": -0.79, "r51": -0.62}, "refractive_indices_for_light_polarised": {"along a": 2.358, "along b": 2.303, "along c": 2.379}}, "structure": {"cell": {"a": 5.913, "b": 6.878, "c": 5.477}, "sites": [["Mg", "4a", 0.0831, 0.1245, 0], ["Sn", "4a", 0.0834, 0.6257, 0.0029], ["N", "4a", 0.0788, 0.622, 0.3821], ["N", "4a", 0.0852, 0.1276, 0.3844]], "relaxed_in": "r²SCAN", "starting_structure": "a calculated one from the Materials Project"}, "ground_state": {"method": "r²SCAN", "program": "dft", "energy_above_hull_meV_per_atom": 0, "magnetic_order": "none"}, "notes_on_the_results": {"notes": ["The electrons' response keeps r²SCAN's own gap, which is about 1.6 eV on its k-mesh, though a mesh can miss the band edges. The cell is clamped, as above its acoustic resonances, so the part that a piezoelectric strain adds is left out.", "The product n³r is largest for about the same light and field as r.", "The ratio of n³r to the clamped permittivity along the field is largest for about the same light and field as r.", "The k-points, the basis and the real-space grids leave an error of up to about 5% of the largest entry of χ⁽²⁾ or of the Raman tensors. That is the program's own bound, whose part from the k-points was 2 to 25 times the true error in our tests."]}, "run_times": {"this_property": ["r²SCAN DFPT Raman tensors and χ⁽²⁾ with their ground state (16 atoms, 80 k-points, 800-point k-mesh for the field's response in a reduced basis): 51 min on 16 vCPUs (AMD EPYC).", "r²SCAN DFPT Γ-point phonons, permittivity and Born charges with their ground state (16 atoms, 72 k-points, 1,440-point k-mesh for the field's response in a reduced basis): 13 min on 16 vCPUs (Intel Xeon).", "Together these used 17 vCPU-hours."]}}